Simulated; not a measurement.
{"material": "amorphous Y₀.₇Al₀.₃O₁.₀₉N₀.₂₇ on monolayer WS₂", "family": "amorphous insulators on monolayer channels", "design": {"channel": "WS2", "host": "Y", "guest": "Al", "share": 0.3, "nitrogen": 0.2}, "what": "one cell of amorphous Y₀.₇Al₀.₃O₁.₀₉N₀.₂₇", "formula": "Al13Y31N12O48", "method": "Quenched from the melt with the learned potential PET-MAD, which also gave the vibrations, and relaxed with its cell in r²SCAN (our DFT code). The gap with vibrations is from one snapshot, so its difference from the gap at rest is noisy. A gap is at Γ. It passes over one filled level for every 20 anions, and up to as many empty ones that are spread over fewer than ten atoms. The optical permittivity is from r²SCAN in VASP.", "check_against_measurements": {"summary": "This method failed its check, against 20 barriers for holes by photoemission on MoS₂ and WS₂ of one or more layers. A change of insulator was 1.31 eV off (root mean square), where 0.5 was allowed and predicting no change gives 1.28. The values were 1.0 eV off, and the worst, one each of TiO₂ and ZnO, 2.5 eV. Three changes of channel on silica were 0.95 eV off, against 0.57. Six conduction edges by internal photoemission were from 0.4 eV too low to 1.4 eV too high. These figures are from before hydrogen was tethered to the anions in the melt. The channel's gap, which the barrier for electrons subtracts, is unchecked, as are the density, the permittivity and the bonds.", "properties": {}}, "caveats": ["By our own rule, a cell is partly crystallised if its cations' strongest Bragg peak is over half a perfect crystal's. Glassy ones have 0.15 to 0.4 of it, and some lie between.", "The hybrid's gaps of these glasses can miss those of real films by about 2 eV either way. Silica's is 9.9 eV against a measured 8.9 (Afanas'ev and Stesmans, 2000)."], "quench_ps": 13.8, "partly_crystallised": false, "density_g_cm3": 4.521, "optical_permittivity_zz": 3.982, "gap_ev": {"r2scan": 3.092, "hse06": 3.901, "dielectric_dependent_pbe0": 4.633, "dielectric_dependent_pbe0_with_vibrations": 4.09}, "cations": {"Al": {"anions_around": 4.154, "median_bond_angstrom": 1.818}, "Y": {"anions_around": 6.032, "median_bond_angstrom": 2.304}}, "largest_force_left_ev_angstrom": 0.045, "structure_from_learned_potential": {"lattice_angstrom": [[11.431, 0.0, 0.0], [0.0, 11.431, 0.0], [0.0, 0.0, 11.431]], "sites_fractional": [["O", 0.181, 0.0822, 0.1267], ["O", 0.3437, 0.5107, 0.8145], ["Y", 0.5497, 0.7021, 0.2017], ["O", 0.9663, 0.757, 0.7526], ["Al", 0.5287, 0.9123, 0.4675], ["Y", 0.9512, 0.6207, 0.8946], ["O", 0.398, 0.8056, 0.1571], ["O", 0.1553, 0.8323, 0.155], ["Y", 0.262, 0.9384, 0.5258], ["O", 0.6008, 0.0648, 0.4676], ["O", 0.9562, 0.5026, 0.3888], ["Y", 0.2789, 0.1999, 0.0102], ["Y", 0.6886, 0.3815, 0.2949], ["Y", 0.9241, 0.2526, 0.0196], ["O", 0.4161, 0.107, 0.1495], ["Y", 0.1097, 0.0883, 0.756], ["Al", 0.4174, 0.7756, 0.7], ["N", 0.6945, 0.7981, 0.1133], ["Y", 0.2669, 0.6769, 0.1225], ["O", 0.8248, 0.3891, 0.1658], ["Y", 0.7198, 0.6959, 0.6902], ["Y", 0.0714, 0.9548, 0.0242], ["Al", 0.2373, 0.6237, 0.815], ["Al", 0.0896, 0.773, 0.6539], ["O", 0.8134, 0.6811, 0.5236], ["Y", 0.7578, 0.7951, 0.3884], ["O", 0.3629, 0.5403, 0.4204], ["O", 0.4211, 0.5627, 0.1533], ["Y", 0.1775, 0.5323, 0.4605], ["O", 0.4472, 0.1916, 0.9218], ["O", 0.0628, 0.3111, 0.1302], ["Y", 0.7513, 0.4644, 0.9947], ["O", 0.2373, 0.7181, 0.9408], ["Al", 0.2915, 0.3792, 0.751], ["O", 0.9287, 0.4303, 0.9239], ["O", 0.557, 0.4586, 0.961], ["Y", 0.0714, 0.7877, 0.3222], ["Al", 0.4561, 0.4373, 0.0723], ["O", 0.4231, 0.2742, 0.4238], ["O", 0.915, 0.1683, 0.3731], ["O", 0.1058, 0.5492, 0.8146], ["Al", 0.7498, 0.1328, 0.3958], ["Al", 0.9322, 0.5855, 0.5217], ["N", 0.729, 0.2899, 0.4723], ["Y", 0.9704, 0.027, 0.5028], ["O", 0.6837, 0.0368, 0.9969], ["N", 0.1304, 0.976, 0.3729], ["Al", 0.845, 0.7451, 0.1085], ["N", 0.6812, 0.1518, 0.2453], ["O", 0.6815, 0.3166, 0.7161], ["N", 0.2484, 0.7554, 0.7163], ["N", 0.9022, 0.4522, 0.6174], ["Y", 0.4133, 0.0623, 0.7883], ["Y", 0.9636, 0.3225, 0.4718], ["O", 0.4235, 0.3301, 0.6844], ["O", 0.9737, 0.9935, 0.8583], ["N", 0.7416, 0.8711, 0.7876], ["Y", 0.075, 0.1629, 0.2579], ["Y", 0.5215, 0.6193, 0.482], ["Y", 0.2516, 0.2483, 0.531], ["O", 0.6396, 0.5077, 0.5939], ["O", 0.4054, 0.9773, 0.3816], ["O", 0.8991, 0.7945, 0.2463], ["Y", 0.0278, 0.3785, 0.7595], ["Al", 0.8934, 0.8694, 0.8353], ["N", 0.0657, 0.6863, 0.5176], ["O", 0.5177, 0.6579, 0.692], ["O", 0.566, 0.7918, 0.3698], ["O", 0.7566, 0.5977, 0.8493], ["O", 0.2033, 0.2773, 0.8291], ["Y", 0.5592, 0.2242, 0.5838], ["O", 0.0867, 0.929, 0.6272], ["Al", 0.2826, 0.8508, 0.8633], ["Al", 0.701, 0.9657, 0.6598], ["O", 0.5295, 0.3489, 0.1837], ["Y", 0.7691, 0.1616, 0.8015], ["N", 0.2266, 0.9985, 0.895], ["Y", 0.5371, 0.4715, 0.7671], ["O", 0.8949, 0.6015, 0.0861], ["O", 0.3192, 0.3693, 0.0881], ["O", 0.6562, 0.8586, 0.5593], ["Y", 0.7793, 0.9997, 0.1704], ["O", 0.1982, 0.4108, 0.6275], ["O", 0.8222, 0.0572, 0.631], ["Y", 0.0008, 0.4757, 0.2036], ["O", 0.5998, 0.0759, 0.7138], ["O", 0.8057, 0.9771, 0.3813], ["O", 0.7375, 0.2717, 0.9623], ["N", 0.4425, 0.8666, 0.8313], ["Y", 0.2998, 0.9587, 0.2162], ["O", 0.1514, 0.6038, 0.2635], ["N", 0.3005, 0.089, 0.6325], ["Al", 0.7497, 0.3977, 0.5984], ["O", 0.9533, 0.2153, 0.8285], ["O", 0.0567, 0.1948, 0.586], ["Y", 0.3437, 0.3969, 0.2871], ["O", 0.6291, 0.5661, 0.3277], ["O", 0.4265, 0.8293, 0.5554], ["N", 0.1607, 0.3374, 0.3714], ["Y", 0.6176, 0.8721, 0.9382], ["O", 0.9195, 0.8077, 0.9828], ["Y", 0.584, 0.1904, 0.0541], ["Y", 0.4976, 0.1369, 0.3153], ["O", 0.943, 0.0784, 0.1161]]}, "structure_after_r2scan": {"lattice_angstrom": [[11.364, -0.062, -0.085], [-0.062, 11.347, 0.103], [-0.085, 0.103, 11.518]], "sites_fractional": [["O", 0.1797, 0.0842, 0.1251], ["O", 0.3444, 0.5091, 0.8117], ["Y", 0.5472, 0.7031, 0.2024], ["O", 0.9652, 0.7567, 0.7524], ["Al", 0.5286, 0.912, 0.4658], ["Y", 0.9571, 0.6218, 0.8994], ["O", 0.3954, 0.8071, 0.1566], ["O", 0.1526, 0.8321, 0.1544], ["Y", 0.2622, 0.9368, 0.5253], ["O", 0.6017, 0.0645, 0.4667], ["O", 0.9553, 0.5048, 0.3903], ["Y", 0.2814, 0.199, 0.0082], ["Y", 0.6903, 0.3873, 0.2977], ["Y", 0.9221, 0.2546, 0.0224], ["O", 0.4167, 0.1078, 0.148], ["Y", 0.1088, 0.0881, 0.7551], ["Al", 0.4189, 0.7747, 0.7007], ["N", 0.6928, 0.7929, 0.1088], ["Y", 0.2635, 0.678, 0.1217], ["O", 0.8236, 0.3903, 0.1675], ["Y", 0.7237, 0.6942, 0.6908], ["Y", 0.071, 0.9563, 0.023], ["Al", 0.2385, 0.6221, 0.8142], ["Al", 0.0889, 0.7716, 0.6547], ["O", 0.8132, 0.6795, 0.5245], ["Y", 0.7562, 0.7907, 0.3878], ["O", 0.3634, 0.5427, 0.4213], ["O", 0.419, 0.5625, 0.1538], ["Y", 0.1772, 0.5338, 0.4614], ["O", 0.4501, 0.1953, 0.9209], ["O", 0.0614, 0.3119, 0.1336], ["Y", 0.7518, 0.4681, 0.9975], ["O", 0.2334, 0.7155, 0.9394], ["Al", 0.2906, 0.3789, 0.7474], ["O", 0.9307, 0.432, 0.9274], ["O", 0.556, 0.4606, 0.9636], ["Y", 0.0692, 0.7886, 0.3204], ["Al", 0.4564, 0.4378, 0.0749], ["O", 0.4228, 0.276, 0.4213], ["O", 0.915, 0.1689, 0.3746], ["O", 0.1052, 0.5493, 0.812], ["Al", 0.75, 0.1316, 0.3955], ["Al", 0.9323, 0.585, 0.5222], ["N", 0.7283, 0.2893, 0.4719], ["Y", 0.9694, 0.0251, 0.5046], ["O", 0.6843, 0.0386, 0.9941], ["N", 0.1301, 0.9761, 0.3712], ["Al", 0.8454, 0.745, 0.1068], ["N", 0.6822, 0.1483, 0.2437], ["O", 0.6806, 0.312, 0.7143], ["N", 0.249, 0.756, 0.7163], ["N", 0.9022, 0.4506, 0.6171], ["Y", 0.4127, 0.0642, 0.7892], ["Y", 0.9644, 0.3212, 0.4747], ["O", 0.4211, 0.3295, 0.6808], ["O", 0.9742, 0.994, 0.8562], ["N", 0.7414, 0.8718, 0.7862], ["Y", 0.0739, 0.1599, 0.2584], ["Y", 0.5223, 0.6225, 0.4854], ["Y", 0.2539, 0.25, 0.5314], ["O", 0.6395, 0.5067, 0.5964], ["O", 0.4046, 0.9782, 0.3805], ["O", 0.8956, 0.8009, 0.243], ["Y", 0.0252, 0.3791, 0.7628], ["Al", 0.8937, 0.8687, 0.834], ["N", 0.0655, 0.6888, 0.5175], ["O", 0.5199, 0.6571, 0.6941], ["O", 0.5647, 0.7959, 0.3669], ["O", 0.7608, 0.5982, 0.8516], ["O", 0.2036, 0.2747, 0.8253], ["Y", 0.5576, 0.2213, 0.5819], ["O", 0.0875, 0.9286, 0.6282], ["Al", 0.2822, 0.8499, 0.8615], ["Al", 0.7007, 0.9654, 0.6569], ["O", 0.532, 0.3495, 0.1858], ["Y", 0.7667, 0.1563, 0.8072], ["N", 0.2293, 0.9984, 0.8951], ["Y", 0.5384, 0.467, 0.7683], ["O", 0.9001, 0.6027, 0.0891], ["O", 0.3197, 0.3667, 0.0899], ["O", 0.6565, 0.8559, 0.5583], ["Y", 0.7797, 0.996, 0.1719], ["O", 0.195, 0.4122, 0.6257], ["O", 0.8228, 0.0585, 0.6293], ["Y", 0.0027, 0.4738, 0.2088], ["O", 0.5987, 0.0723, 0.7121], ["O", 0.8061, 0.9749, 0.3832], ["O", 0.7366, 0.2754, 0.9606], ["N", 0.4427, 0.8652, 0.831], ["Y", 0.2999, 0.9597, 0.2156], ["O", 0.1524, 0.6046, 0.2648], ["N", 0.3059, 0.0877, 0.6289], ["Al", 0.7488, 0.3958, 0.5982], ["O", 0.9511, 0.2156, 0.8331], ["O", 0.059, 0.1912, 0.5856], ["Y", 0.3399, 0.4006, 0.2875], ["O", 0.6315, 0.5716, 0.3317], ["O", 0.4266, 0.8258, 0.5542], ["N", 0.158, 0.3397, 0.3718], ["Y", 0.619, 0.8707, 0.9347], ["O", 0.9195, 0.8086, 0.982], ["Y", 0.5869, 0.1925, 0.0551], ["Y", 0.4982, 0.1407, 0.3127], ["O", 0.9421, 0.0771, 0.1165]]}, "run_times": ["r²SCAN and HSE06 on the channel in our DFT code, 2 runs (3 to 12 atoms): 22 to 28 s each on 16 vCPUs (AMD EPYC, Intel Xeon).", "melt, quench and vibrations of the glass with PET-MAD, 6 runs (104 atoms): 1,314 to 2,002 s each on 4 vCPUs (AMD EPYC, Intel Xeon).", "r²SCAN relaxation of the glass in our DFT code, 6 runs (104 atoms): 103 to 409 s each on 16 vCPUs (AMD EPYC, Intel Xeon).", "levels of the glass in our DFT code, once with HSE06 and twice with dielectric-dependent PBE0, 6 runs (104 atoms): 169 to 601 s each on 16 vCPUs (AMD EPYC, Intel Xeon).", "melt and quench of the film with PET-MAD, 16 runs (130 atoms): 887 to 4,078 s each on 4 vCPUs (AMD EPYC, Intel Xeon).", "relaxation of the sheet on the film with PET-MAD and D3, 16 runs (166 atoms): 434 to 767 s each on 4 vCPUs (AMD EPYC).", "r²SCAN+rVV10 relaxation of the stack in our DFT code, 16 runs (166 atoms): 81 to 273 s each on 16 vCPUs (AMD EPYC, Intel Xeon)."]}